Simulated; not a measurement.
{"formula": "MgHgO2", "space_group": "R-3m", "property": "point defect", "of": {"defect": "Hg on Mg's site"}, "method": {"name": "HSE06 supercell at one k-point, with the atoms held where r²SCAN left them after a search in PBEsol, and corrected for its size", "program": "VASP 6.6.1, with our DFT code for the band gap and the permittivities, and pydefect 0.10.1 for the correction", "known_error": "This sort of defect wasn't checked systematically, but donors' levels deeper than 0.1 eV were 0.3 eV from measured ones on average, and anion vacancies' 0.5 eV."}, "notes": ["Charges from +2 to −2 were calculated, in a supercell of 64 atoms whose images lie 9.5 Å apart. There, at one mean-value k-point, away from Γ, VASP relaxed 15 defect structures with PBEsol, and then, with r²SCAN, the best at each charge that the defect held. A relaxation stops, often at its first step in the second functional, once it is predicted to gain under 4 meV more in the first or 8 meV in the second, and that gain is counted. One that runs out of steps may have up to 50 meV left. The size correction (after Kumagai and Oba) uses a static permittivity of 7.3 to 9.9 by axis.", "Each charge's spin was chosen at a k-point that splits degenerate levels, and in PBEsol unless another came close there, so a higher one may be the true one. An electron that might trap itself beside it wasn't sought. Only the nearest neighbours are listed, so longer bonds may be left out.", "The remaining notes are on the crystal's structure and ground state.", "The gap in r²SCAN is typically 20 to 30% too narrow, by our tests.", "With spin–orbit coupling a gap in r²SCAN is usually too narrow, so it needn't be nearer the real one than the gap without."], "caution": "Some of these results are doubtful; see the notes after them.", "structure": {"cell": {"a": 3.199, "c": 18.042}, "sites": [["Mg", "3a", 0, 0, 0], ["Hg", "3b", 0, 0, 0.5], ["O", "6c", 0, 0, 0.3905]], "relaxed_in": "r²SCAN", "starting_structure": "a calculated one, made by putting other elements into a structure from the Materials Project or the Crystallography Open Database and relaxing it with the learned potential PET-OMat"}, "values": {"host_band_gap_eV": 3.21, "stable_charges": [2, 1, 0], "transition_levels": [{"charges": "+2/+1", "above_valence_band_eV": 0.15, "below_conduction_band_eV": 3.07}, {"charges": "+1/0", "above_valence_band_eV": 0.76, "below_conduction_band_eV": 2.45}]}, "ground_state": {"method": "r²SCAN", "program": "our DFT code", "energy_above_hull_meV_per_atom": 0, "magnetic_order": "none"}, "notes_on_the_results": {"notes": ["VASP then ran HSE06 on four of the defect's structures and on the perfect cell, with the atoms held. Those are the states that were stable in r²SCAN or might become so, and the hybrid hasn't tested any other charge. The valence-band top is the perfect cell's highest level, moved by r²SCAN's step from its k-point to the true top, and the gap of 3.2 eV is HSE06's by our DFT code. These values leave out spin–orbit coupling, which narrows the ground state's gap by 0.13 eV.", "As the Fermi level rises through the gap, the defect's charge goes from +2 to +1, then 0. (+2/+1) lies 0.15 eV above the valence-band top and 3.07 eV below the conduction-band bottom. (+1/0) lies 0.76 eV above the valence-band top and 2.45 eV below the conduction-band bottom. No negative state was found to be stable in the gap.", "Counting from the valence-band top, the study from r²SCAN's energies, in the same gap, has (+2/+1) at 0.45 eV; (+1/0) at 1.03 eV.", "At a charge of 0, it has 6 O at 2.33 Å, where Mg had 6 O at 2.12 Å. At a charge of +1, with one unpaired electron and 90% of the atoms' spin on four O and one Hg, it has 6 O at 2.20 to 2.38 Å, where Mg had 6 O at 2.12 Å. At a charge of +2, with two unpaired electrons and 92% of the atoms' spin on one Hg and six O, it has 6 O at 2.22 Å, where Mg had 6 O at 2.12 Å.", "That near the valence-band top, and at so high a charge, (+2/+1) may not lie in the gap at all, given the error of the correction for the cell's size.", "HSE06 often makes so wide a gap too narrow, by a few tenths of an eV or, in the widest, by over 2 eV, so levels may lie further from one edge or both than is given, and one just inside the true gap may be missed."]}, "run_times": {"this_property": ["Our DFT code, r²SCAN single point (4 atoms, 196 k-points): 3 s on 4 vCPUs (AMD EPYC 9R45).", "Our DFT code, HSE06 single point with band energies (4 atoms, 196 k-points, bands at 3 k-points): 15 s on 16 vCPUs (Intel Xeon).", "Our DFT code, r²SCAN single point with band energies (4 atoms, 432 k-points, bands at 4 k-points): 4 s on 4 vCPUs (Intel Xeon 6975P-C).", "Our DFT code, r²SCAN DFPT Γ-point phonons, permittivity and Born charges with their ground state (4 atoms, 338 k-points, further k-points of its own for the field's response): 25 s on 4 vCPUs (Intel Xeon 6975P-C).", "pydefect, finite-size charge corrections, 23 runs: 2 to 6 s each on 4 vCPUs (AMD EPYC), summing to 78 s.", "Its runs, timed or not, include those on the perfect crystal, and the semilocal search for the defect's structures."]}}